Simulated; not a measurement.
{"formula": "Y4Sb3Te", "space_group": "Pm-3m", "property": "optical response and colour of a metal", "method": {"name": "r²SCAN+rVV10", "program": "dft", "known_error": "In our tests on 21 metals, its reflectance near 633 nm missed the measured one by 4 percentage points in the median, but by 19 to 28 in copper, TiN and AuAl₂, and in an earlier test by 38 in VN."}, "notes": ["The spectrum is that of independent particles, without local fields or spin–orbit coupling. The free electrons' damping isn't calculated, but taken as 0.1 eV. The transitions between bands are smeared by 0.1 eV, and their lifetimes, which would smooth peaks and dips, are left out.", "A reflectance is a flat surface's at normal incidence, and the colour is that of its mirror reflection in daylight. They and ε are means over polarisations. The film is free-standing and has that mean ε, and the sunlight is AM1.5G. The sphere is far smaller than the wavelength, and a value for a range is a mean over photon energy.", "The lowest plasmon is taken as the first energy at which ε₁ rises through zero with an ε₂ under 2, or under 5 if that zero is sharp. The strongest peak of energy loss can lie far higher. Over 8 eV ε₁ often grazes zero, so the plasmon can be many eV wide, and another zero could have counted. Its energy hasn't been tested against measurement."], "structure": {"cell": {"a": 6.169}, "sites": [["Y", "1a", 0, 0, 0], ["Y", "3c", 0, 0.5, 0.5], ["Sb", "3d", 0.5, 0, 0], ["Te", "1b", 0.5, 0.5, 0.5]], "relaxed_in": "r²SCAN+rVV10", "starting_structure": "a calculated one from the Alexandria database"}, "values": {"unscreened_plasma_energy_of_free_electrons_eV": 3.43, "lowest_plasmon_eV": 15.22, "interband_onset_eV": null, "reflectance_percent": {"450 nm": 36, "550 nm": 35, "633 nm": 33, "650 nm": 32}, "permittivity_at_633_nm": {"ε1": 8.6, "ε2": 7.7}, "interband_ε2": {"0.5 eV": 5.9, "0.75 eV": 1.5, "1 eV": 3.2, "1.25 eV": 6.6, "1.5 eV": 7.7, "2 eV": 7.7, "3 eV": 11, "5 eV": 9.7}, "colour_CIELAB": {"L*": 66, "a*": -2, "b*": -2, "C*": 2}, "sunlight_absorbed_by_an_opaque_piece_percent": 63, "daylight_through_a_10_nm_film_percent": 41, "absorption_of_a_small_sphere_in_water_um2_per_um3": {"400 to 700 nm": 11, "700 to 1350 nm": 7.0}, "mean_interband_ε2_from_800_to_2500_nm": 4.5}, "ground_state": {"method": "r²SCAN+rVV10", "program": "dft", "energy_above_hull_meV_per_atom": 6, "magnetic_order": "none"}, "notes_on_the_results": {"notes": ["The mean ε₁ first rises through zero at 0.91 eV, but with an ε₂ of 4.2 that is too damped to count as a plasmon. With such a loss a zero counts only if its width is under a fifth of its energy, and this one's width is 0.23 eV, which depends on the assumed damping. The lowest zero that is sharp, or has little loss, is the plasmon at 15.22 eV.", "Up to 8 eV, the mean ε₂ of the transitions between bands has local peaks of 11 at 4.4 eV and 8.2 at 7.0 eV. It is already over 1 at 0.3 eV, the lowest energy that is looked at, so no onset is given. A clear window, in which it stays under 1 just above the plasmon, is looked for only where the plasmon lies under 5 eV.", "Between 0.5 and 5 eV, a small sphere of it in water absorbs with its most prominent peak at 0.83 eV, where its cross-section for each volume is 23 μm² per μm³ and ε is −3.6 + 3.9i. By 5 eV that cross-section has risen further, to 47. The sphere's plasmon needs ε₁ near −3.5 and a small ε₂."]}, "run_times": {"this_property": ["r²SCAN+rVV10 single point with independent-particle optics (8 atoms, 256 k-points, 139 bands, k·p interpolation between the k-points): 46 s on 4 vCPUs (Intel Xeon)."]}}